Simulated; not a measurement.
{"material": "amorphous P₀.₉Mg₀.₁O₂.₃₅ on GaN", "family": "amorphous insulators on GaN and silicon carbide", "design": {"channel": "GaN", "host": "P", "guest": "Mg", "share": 0.1, "nitrogen": 0}, "what": "one periodic stack of amorphous P₀.₉Mg₀.₁O₂.₃₅ and GaN(0001), with two interfaces", "formula": "Ga120Mg3H18N120O87P30", "method": "Quenched from the melt with the learned potential PET-MAD, and partly relaxed in r²SCAN with the channel's inner planes held. The barriers use this stack's line-up, HSE06 edges for the channel, and dielectric-dependent PBE0 edges for the vibrating glass. The channel is two mirrored halves, whose backs are capped with hydrogen and face each other across a gap.", "check_against_measurements": {"summary": "Barriers for holes were compared with 18 photoemission values from three groups, mostly of simple oxides on GaN. A change of insulator within one group's values was 0.63 eV off, against 1.03 eV for predicting no change, but among the metal oxides alone it was hardly better than predicting no change. Barriers for electrons failed the same check (1.6 eV off, no better than no change), and oxynitrides, the interface's own dipole and the other properties are unchecked.", "properties": {"barrier for holes": {"bar": "missed, with an error in a change of 0.63 eV, where 0.5 was allowed and predicting no change gives 1.03", "least_change_taken_as_resolved": "0.65 eV"}}, "failed": {"barrier for electrons": "an error in a change of 1.63 eV, against a bar of 0.50 and 1.60 for predicting no change"}}, "known_limit": "Against 12 measured cases on GaN and SiC, ten of this method's conduction edges were within about 0.8 eV, as often high as low. MgO's was about 3 eV too low, and that of an oxide of Al and Ti 1.5 eV too high. So a change in the barrier for electrons between insulators was no better than predicting none.", "caveats": ["By our own rule, a cell is partly crystallised if its cations' strongest Bragg peak is over half a perfect crystal's. Glassy ones have 0.15 to 0.4 of it, and some lie between.", "The hybrid's gaps of these glasses can miss those of real films by about 2 eV either way. Silica's is 9.9 eV against a measured 8.9 (Afanas'ev and Stesmans, 2000), and MgO's barriers on GaN are 2.3 eV for holes and 0.1 for electrons, against a measured 1.2 and 2.8 (Supardan and colleagues, 2019)."], "quench_ps": 13.8, "partly_crystallised": false, "strongest_bragg_peak_of_the_cations": 0.284, "barriers_ev": {"electrons": null, "holes": null}, "r2scan_gap_at_one_k_point_ev": 0.088, "largest_force_left_ev_angstrom": 0.27, "structure_from_learned_potential": {"lattice_angstrom": [[9.567, 5.524, 0.0], [-9.567, 5.524, 0.0], [0.0, 0.0, 50.597]], "sites_fractional": [["Ga", 0.0052, 0.4992, 0.5551], ["Ga", 0.1644, 0.8318, 0.5515], ["Ga", 0.0006, 0.9946, 0.5545], ["Ga", 0.1645, 0.3296, 0.5536], ["Ga", 0.3293, 0.6675, 0.5546], ["Ga", 0.3352, 0.1716, 0.5549], ["Ga", 0.5022, 0.5031, 0.5519], ["Ga", 0.6662, 0.8306, 0.5546], ["Ga", 0.5032, 0.0027, 0.5546], ["Ga", 0.6683, 0.33, 0.5527], ["Ga", 0.8329, 0.6598, 0.5522], ["Ga", 0.8291, 0.166, 0.5542], ["N", 0.1656, 0.6665, 0.5407], ["N", 0.3339, 0.0028, 0.5431], ["N", 0.1653, 0.1627, 0.5419], ["N", 0.3311, 0.4997, 0.5423], ["N", 0.4998, 0.8323, 0.5429], ["N", 0.5012, 0.3349, 0.5418], ["N", 0.6701, 0.6681, 0.5408], ["N", 0.8342, 0.9984, 0.5436], ["N", 0.6654, 0.1637, 0.5396], ["N", 0.8375, 0.4956, 0.5413], ["N", 0.9957, 0.8295, 0.5406], ["N", 0.9993, 0.3299, 0.5421], ["Ga", 0.1662, 0.6658, 0.5026], ["Ga", 0.3344, 0.0012, 0.5034], ["Ga", 0.1665, 0.1659, 0.5031], ["Ga", 0.3325, 0.5002, 0.5031], ["Ga", 0.4999, 0.8334, 0.5036], ["Ga", 0.5002, 0.3331, 0.5029], ["Ga", 0.6676, 0.6675, 0.5025], ["Ga", 0.8336, 0.0, 0.5037], ["Ga", 0.6666, 0.1661, 0.5023], ["Ga", 0.8345, 0.499, 0.5028], ["Ga", 0.9991, 0.8331, 0.5023], ["Ga", 0.9995, 0.3329, 0.5033], ["N", 0.0, 0.5, 0.4906], ["N", 0.1667, 0.8333, 0.4906], ["N", 0.0, 0.0, 0.4906], ["N", 0.1667, 0.3333, 0.4906], ["N", 0.3333, 0.6667, 0.4906], ["N", 0.3333, 0.1667, 0.4906], ["N", 0.5, 0.5, 0.4906], ["N", 0.6667, 0.8333, 0.4906], ["N", 0.5, 0.0, 0.4906], ["N", 0.6667, 0.3333, 0.4906], ["N", 0.8333, 0.6667, 0.4906], ["N", 0.8333, 0.1667, 0.4906], ["Ga", 0.0, 0.5, 0.4519], ["Ga", 0.1667, 0.8333, 0.4519], ["Ga", 0.0, 0.0, 0.4519], ["Ga", 0.1667, 0.3333, 0.4519], ["Ga", 0.3333, 0.6667, 0.4519], ["Ga", 0.3333, 0.1667, 0.4519], ["Ga", 0.5, 0.5, 0.4519], ["Ga", 0.6667, 0.8333, 0.4519], ["Ga", 0.5, 0.0, 0.4519], ["Ga", 0.6667, 0.3333, 0.4519], ["Ga", 0.8333, 0.6667, 0.4519], ["Ga", 0.8333, 0.1667, 0.4519], ["N", 0.1667, 0.6667, 0.4392], ["N", 0.3333, 1.0, 0.4392], ["N", 0.1667, 0.1667, 0.4392], ["N", 0.3333, 0.5, 0.4392], ["N", 0.5, 0.8333, 0.4392], ["N", 0.5, 0.3333, 0.4392], ["N", 0.6667, 0.6667, 0.4392], ["N", 0.8333, 1.0, 0.4392], ["N", 0.6667, 0.1667, 0.4392], ["N", 0.8333, 0.5, 0.4392], ["N", 0.0, 0.8333, 0.4392], ["N", 1.0, 0.3333, 0.4392], ["Ga", 0.1667, 0.6667, 0.4005], ["Ga", 0.3333, 1.0, 0.4005], ["Ga", 0.1667, 0.1667, 0.4005], ["Ga", 0.3333, 0.5, 0.4005], ["Ga", 0.5, 0.8333, 0.4005], ["Ga", 0.5, 0.3333, 0.4005], ["Ga", 0.6667, 0.6667, 0.4005], ["Ga", 0.8333, 1.0, 0.4005], ["Ga", 0.6667, 0.1667, 0.4005], ["Ga", 0.8333, 0.5, 0.4005], ["Ga", 0.0, 0.8333, 0.4005], ["Ga", 1.0, 0.3333, 0.4005], ["N", 0.0, 0.5, 0.3879], ["N", 0.1667, 0.8333, 0.3879], ["N", 0.0, 0.0, 0.3879], ["N", 0.1667, 0.3333, 0.3879], ["N", 0.3333, 0.6667, 0.3879], ["N", 0.3333, 0.1667, 0.3879], ["N", 0.5, 0.5, 0.3879], ["N", 0.6667, 0.8333, 0.3879], ["N", 0.5, 0.0, 0.3879], ["N", 0.6667, 0.3333, 0.3879], ["N", 0.8333, 0.6667, 0.3879], ["N", 0.8333, 0.1667, 0.3879], ["Ga", 0.0, 0.5, 0.3492], ["Ga", 0.1667, 0.8333, 0.3492], ["Ga", 0.0, 0.0, 0.3492], ["Ga", 0.1667, 0.3333, 0.3492], ["Ga", 0.3333, 0.6667, 0.3492], ["Ga", 0.3333, 0.1667, 0.3492], ["Ga", 0.5, 0.5, 0.3492], ["Ga", 0.6667, 0.8333, 0.3492], ["Ga", 0.5, 0.0, 0.3492], ["Ga", 0.6667, 0.3333, 0.3492], ["Ga", 0.8333, 0.6667, 0.3492], ["Ga", 0.8333, 0.1667, 0.3492], ["N", 0.1667, 0.6667, 0.3366], ["N", 0.3333, 1.0, 0.3366], ["N", 0.1667, 0.1667, 0.3366], ["N", 0.3333, 0.5, 0.3366], ["N", 0.5, 0.8333, 0.3366], ["N", 0.5, 0.3333, 0.3366], ["N", 0.6667, 0.6667, 0.3366], ["N", 0.8333, 1.0, 0.3366], ["N", 0.6667, 0.1667, 0.3366], ["N", 0.8333, 0.5, 0.3366], ["N", 0.0, 0.8333, 0.3366], ["N", 1.0, 0.3333, 0.3366], ["H", 0.3333, 1.0, 0.3164], ["H", 0.1667, 0.1667, 0.3164], ["H", 0.3333, 0.5, 0.3164], ["H", 0.5, 0.8333, 0.3164], ["H", 0.6667, 0.6667, 0.3164], ["H", 0.6667, 0.1667, 0.3164], ["H", 0.8333, 0.5, 0.3164], ["H", 0.0, 0.8333, 0.3164], ["H", 1.0, 0.3333, 0.3164], ["Ga", 0.0047, 0.5041, 0.0018], ["Ga", 0.1683, 0.8419, 0.0007], ["Ga", 0.9985, 0.9967, 0.0009], ["Ga", 0.1676, 0.3255, 0.9986], ["Ga", 0.3322, 0.6655, 0.0006], ["Ga", 0.3388, 0.1733, 0.0009], ["Ga", 0.505, 0.5029, 0.9996], ["Ga", 0.6708, 0.8384, 0.0], ["Ga", 0.5014, 0.9997, 0.0005], ["Ga", 0.6674, 0.3302, 0.0006], ["Ga", 0.8292, 0.6654, 0.9993], ["Ga", 0.8342, 0.1712, 0.9994], ["N", 0.1704, 0.6745, 0.0128], ["N", 0.3371, 0.0048, 0.0126], ["N", 0.1661, 0.1618, 0.0131], ["N", 0.333, 0.497, 0.0111], ["N", 0.4998, 0.8305, 0.0122], ["N", 0.5064, 0.3389, 0.0132], ["N", 0.6678, 0.6714, 0.0129], ["N", 0.8369, 0.0061, 0.0124], ["N", 0.6668, 0.1641, 0.0134], ["N", 0.8347, 0.5004, 0.0119], ["N", 0.9966, 0.8286, 0.0129], ["N", 0.0058, 0.3359, 0.0118], ["Ga", 0.1676, 0.6683, 0.0516], ["Ga", 0.3342, 0.001, 0.0514], ["Ga", 0.1665, 0.166, 0.0515], ["Ga", 0.3333, 0.499, 0.0507], ["Ga", 0.5004, 0.833, 0.0512], ["Ga", 0.5012, 0.3344, 0.0516], ["Ga", 0.667, 0.6675, 0.0513], ["Ga", 0.834, 0.0012, 0.0512], ["Ga", 0.6669, 0.1662, 0.0516], ["Ga", 0.8331, 0.5003, 0.0511], ["Ga", 0.9992, 0.8322, 0.0515], ["Ga", 0.001, 0.333, 0.051], ["N", 0.0, 0.5, 0.064], ["N", 0.1667, 0.8333, 0.064], ["N", 0.0, 0.0, 0.064], ["N", 0.1667, 0.3333, 0.064], ["N", 0.3333, 0.6667, 0.064], ["N", 0.3333, 0.1667, 0.064], ["N", 0.5, 0.5, 0.064], ["N", 0.6667, 0.8333, 0.064], ["N", 0.5, 0.0, 0.064], ["N", 0.6667, 0.3333, 0.064], ["N", 0.8333, 0.6667, 0.064], ["N", 0.8333, 0.1667, 0.064], ["Ga", 0.0, 0.5, 0.1027], ["Ga", 0.1667, 0.8333, 0.1027], ["Ga", 0.0, 0.0, 0.1027], ["Ga", 0.1667, 0.3333, 0.1027], ["Ga", 0.3333, 0.6667, 0.1027], ["Ga", 0.3333, 0.1667, 0.1027], ["Ga", 0.5, 0.5, 0.1027], ["Ga", 0.6667, 0.8333, 0.1027], ["Ga", 0.5, 0.0, 0.1027], ["Ga", 0.6667, 0.3333, 0.1027], ["Ga", 0.8333, 0.6667, 0.1027], ["Ga", 0.8333, 0.1667, 0.1027], ["N", 0.1667, 0.6667, 0.1153], ["N", 0.3333, 1.0, 0.1153], ["N", 0.1667, 0.1667, 0.1153], ["N", 0.3333, 0.5, 0.1153], ["N", 0.5, 0.8333, 0.1153], ["N", 0.5, 0.3333, 0.1153], ["N", 0.6667, 0.6667, 0.1153], ["N", 0.8333, 1.0, 0.1153], ["N", 0.6667, 0.1667, 0.1153], ["N", 0.8333, 0.5, 0.1153], ["N", 0.0, 0.8333, 0.1153], ["N", 1.0, 0.3333, 0.1153], ["Ga", 0.1667, 0.6667, 0.154], ["Ga", 0.3333, 1.0, 0.154], ["Ga", 0.1667, 0.1667, 0.154], ["Ga", 0.3333, 0.5, 0.154], ["Ga", 0.5, 0.8333, 0.154], ["Ga", 0.5, 0.3333, 0.154], ["Ga", 0.6667, 0.6667, 0.154], ["Ga", 0.8333, 1.0, 0.154], ["Ga", 0.6667, 0.1667, 0.154], ["Ga", 0.8333, 0.5, 0.154], ["Ga", 0.0, 0.8333, 0.154], ["Ga", 1.0, 0.3333, 0.154], ["N", 0.0, 0.5, 0.1666], ["N", 0.1667, 0.8333, 0.1666], ["N", 0.0, 0.0, 0.1666], ["N", 0.1667, 0.3333, 0.1666], ["N", 0.3333, 0.6667, 0.1666], ["N", 0.3333, 0.1667, 0.1666], ["N", 0.5, 0.5, 0.1666], ["N", 0.6667, 0.8333, 0.1666], ["N", 0.5, 0.0, 0.1666], ["N", 0.6667, 0.3333, 0.1666], ["N", 0.8333, 0.6667, 0.1666], ["N", 0.8333, 0.1667, 0.1666], ["Ga", 0.0, 0.5, 0.2053], ["Ga", 0.1667, 0.8333, 0.2053], ["Ga", 0.0, 0.0, 0.2053], ["Ga", 0.1667, 0.3333, 0.2053], ["Ga", 0.3333, 0.6667, 0.2053], ["Ga", 0.3333, 0.1667, 0.2053], ["Ga", 0.5, 0.5, 0.2053], ["Ga", 0.6667, 0.8333, 0.2053], ["Ga", 0.5, 0.0, 0.2053], ["Ga", 0.6667, 0.3333, 0.2053], ["Ga", 0.8333, 0.6667, 0.2053], ["Ga", 0.8333, 0.1667, 0.2053], ["N", 0.1667, 0.6667, 0.218], ["N", 0.3333, 1.0, 0.218], ["N", 0.1667, 0.1667, 0.218], ["N", 0.3333, 0.5, 0.218], ["N", 0.5, 0.8333, 0.218], ["N", 0.5, 0.3333, 0.218], ["N", 0.6667, 0.6667, 0.218], ["N", 0.8333, 1.0, 0.218], ["N", 0.6667, 0.1667, 0.218], ["N", 0.8333, 0.5, 0.218], ["N", 0.0, 0.8333, 0.218], ["N", 1.0, 0.3333, 0.218], ["H", 0.3333, 1.0, 0.2381], ["H", 0.1667, 0.1667, 0.2381], ["H", 0.3333, 0.5, 0.2381], ["H", 0.5, 0.8333, 0.2381], ["H", 0.6667, 0.6667, 0.2381], ["H", 0.6667, 0.1667, 0.2381], ["H", 0.8333, 0.5, 0.2381], ["H", 0.0, 0.8333, 0.2381], ["H", 1.0, 0.3333, 0.2381], ["O", 0.0141, 0.2717, 0.799], ["P", 0.0682, 0.8776, 0.6062], ["O", 0.5303, 0.038, 0.5903], ["P", 0.0077, 0.8168, 0.8926], ["O", 0.7213, 0.2839, 0.6862], ["O", 0.4149, 0.7222, 0.7659], ["O", 0.2093, 0.9277, 0.8025], ["O", 0.9327, 0.0713, 0.6895], ["O", 0.565, 0.1856, 0.7558], ["O", 0.6622, 0.2989, 0.9649], ["O", 0.1674, 0.305, 0.5904], ["O", 0.3266, 0.3387, 0.9234], ["O", 0.1978, 0.22, 0.6983], ["O", 0.8398, 0.3753, 0.9281], ["P", 0.9325, 0.1845, 0.8255], ["O", 0.5811, 0.8034, 0.7254], ["O", 0.9613, 0.8251, 0.7827], ["P", 0.2577, 0.2706, 0.6077], ["O", 0.1608, 0.7308, 0.8373], ["Mg", 0.7912, 0.4753, 0.9013], ["O", 0.1263, 0.0951, 0.7918], ["O", 0.705, 0.0472, 0.6802], ["O", 0.3278, 0.7492, 0.877], ["O", 0.6599, 0.4966, 0.9247], ["O", 0.3385, 0.9469, 0.8462], ["P", 0.0769, 0.0826, 0.6949], ["P", 0.2686, 0.861, 0.8197], ["O", 0.3348, 0.2132, 0.5918], ["O", 0.0519, 0.4981, 0.5903], ["O", 0.6913, 0.6433, 0.6254], ["O", 0.7966, 0.2099, 0.772], ["O", 0.5315, 0.5348, 0.9636], ["P", 0.3688, 0.9118, 0.7041], ["O", 0.8349, 0.2115, 0.9638], ["O", 0.8253, 0.0601, 0.8057], ["O", 0.0394, 0.9626, 0.7152], ["O", 0.815, 0.9678, 0.9182], ["O", 0.1782, 0.0858, 0.9343], ["O", 0.7067, 0.8898, 0.9648], ["P", 0.249, 0.8054, 0.8648], ["O", 0.1858, 0.9599, 0.6265], ["O", 0.6646, 0.3018, 0.5882], ["O", 0.5044, 0.0627, 0.6985], ["O", 0.2978, 0.6511, 0.9629], ["O", 0.0196, 0.9659, 0.5913], ["O", 0.123, 0.8114, 0.5872], ["O", 0.5586, 0.8755, 0.9265], ["P", 0.6664, 0.1416, 0.6969], ["Mg", 0.9226, 0.0639, 0.8834], ["O", 0.7236, 0.1413, 0.7253], ["O", 0.1393, 0.6784, 0.6277], ["Mg", 0.807, 0.3374, 0.6514], ["O", 0.8236, 0.9821, 0.6443], ["O", 0.046, 0.741, 0.7269], ["O", 0.3885, 0.963, 0.9191], ["O", 0.163, 0.1662, 0.6296], ["O", 0.8171, 0.6087, 0.588], ["O", 0.3633, 0.1555, 0.6548], ["P", 0.8809, 0.3231, 0.8689], ["O", 0.2866, 0.5749, 0.8052], ["P", 0.1221, 0.8916, 0.7285], ["O", 0.9471, 0.7699, 0.6244], ["P", 0.8504, 0.0884, 0.6642], ["P", 0.5881, 0.6619, 0.6066], ["O", 0.363, 0.397, 0.6251], ["P", 0.5049, 0.8321, 0.7453], ["O", 0.3618, 0.228, 0.9661], ["O", 0.1794, 0.9715, 0.755], ["O", 0.9361, 0.1003, 0.7563], ["O", 0.7945, 0.6536, 0.9629], ["O", 0.0299, 0.8354, 0.9245], ["O", 0.862, 0.2637, 0.8368], ["P", 0.6949, 0.8712, 0.9348], ["P", 0.3462, 0.5182, 0.6399], ["O", 0.034, 0.5409, 0.9651], ["P", 0.9018, 0.1517, 0.7797], ["P", 0.2667, 0.2491, 0.9464], ["P", 0.1636, 0.6094, 0.9482], ["O", 0.557, 0.7657, 0.8081], ["O", 0.1626, 0.2772, 0.9629], ["P", 0.0934, 0.941, 0.9478], ["O", 0.3366, 0.8145, 0.6826], ["O", 0.3533, 0.517, 0.6683], ["P", 0.6607, 0.1326, 0.7547], ["O", 0.9169, 0.2411, 0.6574], ["O", 0.155, 0.8415, 0.8824], ["O", 0.5219, 0.5372, 0.5881], ["O", 0.3711, 0.8372, 0.804], ["O", 0.9957, 0.1354, 0.8453], ["O", 0.6595, 0.7162, 0.9292], ["O", 0.4776, 0.655, 0.6264], ["P", 0.4129, 0.7057, 0.799], ["O", 0.4896, 0.9724, 0.9649], ["O", 0.0959, 0.0073, 0.6677], ["P", 0.6639, 0.1713, 0.6006], ["P", 0.1741, 0.6026, 0.6085], ["O", 0.0202, 0.452, 0.8707], ["P", 0.2173, 0.0806, 0.6477], ["P", 0.0943, 0.9556, 0.7835], ["O", 0.6593, 0.7991, 0.5918], ["P", 0.8187, 0.6199, 0.6179], ["O", 0.7945, 0.1671, 0.5896], ["O", 0.1561, 0.633, 0.9203], ["O", 0.76, 0.3503, 0.872], ["O", 0.9843, 0.9495, 0.9648], ["O", 0.215, 0.5022, 0.6255], ["O", 0.8617, 0.1968, 0.8843], ["P", 0.5077, 0.9849, 0.9348], ["O", 0.2623, 0.9641, 0.7103], ["O", 0.6009, 0.9734, 0.762], ["O", 0.3936, 0.8715, 0.7327], ["O", 0.6691, 0.1855, 0.6298], ["P", 0.7519, 0.2619, 0.9468], ["O", 0.3052, 0.6837, 0.5902], ["O", 0.8156, 0.5089, 0.6342], ["O", 0.8983, 0.6693, 0.8889], ["P", 0.6607, 0.5911, 0.9455], ["O", 0.1743, 0.8871, 0.9641], ["O", 0.9896, 0.9312, 0.8819], ["O", 0.6451, 0.1316, 0.9294]]}, "structure_after_r2scan": {"lattice_angstrom": [[9.567, 5.524, 0.0], [-9.567, 5.524, 0.0], [0.0, 0.0, 50.597]], "sites_fractional": [["Ga", 0.0046, 0.5005, 0.5554], ["Ga", 0.1645, 0.834, 0.5524], ["Ga", 0.0002, 0.9962, 0.555], ["Ga", 0.1645, 0.331, 0.554], ["Ga", 0.3288, 0.6687, 0.5547], ["Ga", 0.3346, 0.173, 0.5558], ["Ga", 0.5018, 0.5044, 0.5523], ["Ga", 0.6657, 0.8319, 0.5548], ["Ga", 0.5027, 0.0038, 0.555], ["Ga", 0.6674, 0.3312, 0.5529], ["Ga", 0.8325, 0.661, 0.5522], ["Ga", 0.8287, 0.1679, 0.5549], ["N", 0.165, 0.6686, 0.5409], ["N", 0.3339, 0.0046, 0.5433], ["N", 0.1651, 0.1637, 0.5422], ["N", 0.3309, 0.501, 0.5423], ["N", 0.4994, 0.8336, 0.5429], ["N", 0.5, 0.3359, 0.542], ["N", 0.6697, 0.6693, 0.5408], ["N", 0.834, 0.0001, 0.5439], ["N", 0.6652, 0.1649, 0.5397], ["N", 0.8371, 0.4967, 0.5415], ["N", 0.9959, 0.8311, 0.5409], ["N", 0.9992, 0.3314, 0.5424], ["Ga", 0.1661, 0.6663, 0.5028], ["Ga", 0.3344, 0.0015, 0.5037], ["Ga", 0.1666, 0.1661, 0.5034], ["Ga", 0.3325, 0.5004, 0.5032], ["Ga", 0.4999, 0.8337, 0.5037], ["Ga", 0.4999, 0.3331, 0.5031], ["Ga", 0.6675, 0.6676, 0.5025], ["Ga", 0.8336, 0.0004, 0.504], ["Ga", 0.6666, 0.1662, 0.5024], ["Ga", 0.8344, 0.499, 0.503], ["Ga", 0.9993, 0.8333, 0.5026], ["Ga", 0.9994, 0.333, 0.5035], ["N", 0.0, 0.5, 0.4906], ["N", 0.1667, 0.8333, 0.4906], ["N", 0.0, 0.0, 0.4906], ["N", 0.1667, 0.3333, 0.4906], ["N", 0.3333, 0.6667, 0.4906], ["N", 0.3333, 0.1667, 0.4906], ["N", 0.5, 0.5, 0.4906], ["N", 0.6667, 0.8333, 0.4906], ["N", 0.5, 0.0, 0.4906], ["N", 0.6667, 0.3333, 0.4906], ["N", 0.8333, 0.6667, 0.4906], ["N", 0.8333, 0.1667, 0.4906], ["Ga", 0.0, 0.5, 0.4519], ["Ga", 0.1667, 0.8333, 0.4519], ["Ga", 0.0, 0.0, 0.4519], ["Ga", 0.1667, 0.3333, 0.4519], ["Ga", 0.3333, 0.6667, 0.4519], ["Ga", 0.3333, 0.1667, 0.4519], ["Ga", 0.5, 0.5, 0.4519], ["Ga", 0.6667, 0.8333, 0.4519], ["Ga", 0.5, 0.0, 0.4519], ["Ga", 0.6667, 0.3333, 0.4519], ["Ga", 0.8333, 0.6667, 0.4519], ["Ga", 0.8333, 0.1667, 0.4519], ["N", 0.1667, 0.6667, 0.4392], ["N", 0.3333, 1.0, 0.4392], ["N", 0.1667, 0.1667, 0.4392], ["N", 0.3333, 0.5, 0.4392], ["N", 0.5, 0.8333, 0.4392], ["N", 0.5, 0.3333, 0.4392], ["N", 0.6667, 0.6667, 0.4392], ["N", 0.8333, 1.0, 0.4392], ["N", 0.6667, 0.1667, 0.4392], ["N", 0.8333, 0.5, 0.4392], ["N", 0.0, 0.8333, 0.4392], ["N", 1.0, 0.3333, 0.4392], ["Ga", 0.1667, 0.6667, 0.4005], ["Ga", 0.3333, 1.0, 0.4005], ["Ga", 0.1667, 0.1667, 0.4005], ["Ga", 0.3333, 0.5, 0.4005], ["Ga", 0.5, 0.8333, 0.4005], ["Ga", 0.5, 0.3333, 0.4005], ["Ga", 0.6667, 0.6667, 0.4005], ["Ga", 0.8333, 1.0, 0.4005], ["Ga", 0.6667, 0.1667, 0.4005], ["Ga", 0.8333, 0.5, 0.4005], ["Ga", 0.0, 0.8333, 0.4005], ["Ga", 1.0, 0.3333, 0.4005], ["N", 0.0, 0.5, 0.3879], ["N", 0.1667, 0.8333, 0.3879], ["N", 0.0, 0.0, 0.3879], ["N", 0.1667, 0.3333, 0.3879], ["N", 0.3333, 0.6667, 0.3879], ["N", 0.3333, 0.1667, 0.3879], ["N", 0.5, 0.5, 0.3879], ["N", 0.6667, 0.8333, 0.3879], ["N", 0.5, 0.0, 0.3879], ["N", 0.6667, 0.3333, 0.3879], ["N", 0.8333, 0.6667, 0.3879], ["N", 0.8333, 0.1667, 0.3879], ["Ga", 0.0, 0.5, 0.3492], ["Ga", 0.1667, 0.8333, 0.3492], ["Ga", 0.0, 0.0, 0.3492], ["Ga", 0.1667, 0.3333, 0.3492], ["Ga", 0.3333, 0.6667, 0.3492], ["Ga", 0.3333, 0.1667, 0.3492], ["Ga", 0.5, 0.5, 0.3492], ["Ga", 0.6667, 0.8333, 0.3492], ["Ga", 0.5, 0.0, 0.3492], ["Ga", 0.6667, 0.3333, 0.3492], ["Ga", 0.8333, 0.6667, 0.3492], ["Ga", 0.8333, 0.1667, 0.3492], ["N", 0.1667, 0.6667, 0.3366], ["N", 0.3333, 1.0, 0.3366], ["N", 0.1667, 0.1667, 0.3366], ["N", 0.3333, 0.5, 0.3366], ["N", 0.5, 0.8333, 0.3366], ["N", 0.5, 0.3333, 0.3366], ["N", 0.6667, 0.6667, 0.3366], ["N", 0.8333, 1.0, 0.3366], ["N", 0.6667, 0.1667, 0.3366], ["N", 0.8333, 0.5, 0.3366], ["N", 0.0, 0.8333, 0.3366], ["N", 1.0, 0.3333, 0.3366], ["H", 0.3333, 1.0, 0.3164], ["H", 0.1667, 0.1667, 0.3164], ["H", 0.3333, 0.5, 0.3164], ["H", 0.5, 0.8333, 0.3164], ["H", 0.6667, 0.6667, 0.3164], ["H", 0.6667, 0.1667, 0.3164], ["H", 0.8333, 0.5, 0.3164], ["H", 0.0, 0.8333, 0.3164], ["H", 1.0, 0.3333, 0.3164], ["Ga", 0.0051, 0.5036, 0.0008], ["Ga", 0.1676, 0.8446, 0.9999], ["Ga", 0.9962, 0.9968, 0.0009], ["Ga", 0.1663, 0.3261, 0.999], ["Ga", 0.3323, 0.6651, 0.0003], ["Ga", 0.337, 0.1734, 0.0007], ["Ga", 0.5045, 0.502, 0.9996], ["Ga", 0.6681, 0.8366, 0.0009], ["Ga", 0.4998, 0.9989, 0.0008], ["Ga", 0.6657, 0.3292, 0.0009], ["Ga", 0.8281, 0.6656, 0.9991], ["Ga", 0.8316, 0.1696, 0.9995], ["N", 0.1698, 0.6756, 0.0121], ["N", 0.3361, 0.0057, 0.0128], ["N", 0.1643, 0.1618, 0.0133], ["N", 0.333, 0.4967, 0.0116], ["N", 0.4981, 0.8298, 0.0128], ["N", 0.5051, 0.3381, 0.0134], ["N", 0.6671, 0.6704, 0.0133], ["N", 0.835, 0.0055, 0.0127], ["N", 0.6652, 0.1631, 0.0138], ["N", 0.8352, 0.5003, 0.0116], ["N", 0.9954, 0.8289, 0.0129], ["N", 0.0036, 0.335, 0.0119], ["Ga", 0.1675, 0.6687, 0.0511], ["Ga", 0.3339, 0.0011, 0.0513], ["Ga", 0.1663, 0.166, 0.0514], ["Ga", 0.3334, 0.499, 0.0507], ["Ga", 0.4998, 0.8327, 0.0513], ["Ga", 0.5008, 0.3343, 0.0515], ["Ga", 0.6668, 0.6671, 0.0514], ["Ga", 0.8339, 0.0013, 0.0512], ["Ga", 0.6665, 0.1659, 0.0517], ["Ga", 0.8334, 0.5004, 0.0508], ["Ga", 0.9991, 0.8322, 0.0513], ["Ga", 0.0006, 0.3329, 0.0508], ["N", 0.0, 0.5, 0.064], ["N", 0.1667, 0.8333, 0.064], ["N", 0.0, 0.0, 0.064], ["N", 0.1667, 0.3333, 0.064], ["N", 0.3333, 0.6667, 0.064], ["N", 0.3333, 0.1667, 0.064], ["N", 0.5, 0.5, 0.064], ["N", 0.6667, 0.8333, 0.064], ["N", 0.5, 0.0, 0.064], ["N", 0.6667, 0.3333, 0.064], ["N", 0.8333, 0.6667, 0.064], ["N", 0.8333, 0.1667, 0.064], ["Ga", 0.0, 0.5, 0.1027], ["Ga", 0.1667, 0.8333, 0.1027], ["Ga", 0.0, 0.0, 0.1027], ["Ga", 0.1667, 0.3333, 0.1027], ["Ga", 0.3333, 0.6667, 0.1027], ["Ga", 0.3333, 0.1667, 0.1027], ["Ga", 0.5, 0.5, 0.1027], ["Ga", 0.6667, 0.8333, 0.1027], ["Ga", 0.5, 0.0, 0.1027], ["Ga", 0.6667, 0.3333, 0.1027], ["Ga", 0.8333, 0.6667, 0.1027], ["Ga", 0.8333, 0.1667, 0.1027], ["N", 0.1667, 0.6667, 0.1153], ["N", 0.3333, 1.0, 0.1153], ["N", 0.1667, 0.1667, 0.1153], ["N", 0.3333, 0.5, 0.1153], ["N", 0.5, 0.8333, 0.1153], ["N", 0.5, 0.3333, 0.1153], ["N", 0.6667, 0.6667, 0.1153], ["N", 0.8333, 1.0, 0.1153], ["N", 0.6667, 0.1667, 0.1153], ["N", 0.8333, 0.5, 0.1153], ["N", 0.0, 0.8333, 0.1153], ["N", 1.0, 0.3333, 0.1153], ["Ga", 0.1667, 0.6667, 0.154], ["Ga", 0.3333, 1.0, 0.154], ["Ga", 0.1667, 0.1667, 0.154], ["Ga", 0.3333, 0.5, 0.154], ["Ga", 0.5, 0.8333, 0.154], ["Ga", 0.5, 0.3333, 0.154], ["Ga", 0.6667, 0.6667, 0.154], ["Ga", 0.8333, 1.0, 0.154], ["Ga", 0.6667, 0.1667, 0.154], ["Ga", 0.8333, 0.5, 0.154], ["Ga", 0.0, 0.8333, 0.154], ["Ga", 1.0, 0.3333, 0.154], ["N", 0.0, 0.5, 0.1666], ["N", 0.1667, 0.8333, 0.1666], ["N", 0.0, 0.0, 0.1666], ["N", 0.1667, 0.3333, 0.1666], ["N", 0.3333, 0.6667, 0.1666], ["N", 0.3333, 0.1667, 0.1666], ["N", 0.5, 0.5, 0.1666], ["N", 0.6667, 0.8333, 0.1666], ["N", 0.5, 0.0, 0.1666], ["N", 0.6667, 0.3333, 0.1666], ["N", 0.8333, 0.6667, 0.1666], ["N", 0.8333, 0.1667, 0.1666], ["Ga", 0.0, 0.5, 0.2053], ["Ga", 0.1667, 0.8333, 0.2053], ["Ga", 0.0, 0.0, 0.2053], ["Ga", 0.1667, 0.3333, 0.2053], ["Ga", 0.3333, 0.6667, 0.2053], ["Ga", 0.3333, 0.1667, 0.2053], ["Ga", 0.5, 0.5, 0.2053], ["Ga", 0.6667, 0.8333, 0.2053], ["Ga", 0.5, 0.0, 0.2053], ["Ga", 0.6667, 0.3333, 0.2053], ["Ga", 0.8333, 0.6667, 0.2053], ["Ga", 0.8333, 0.1667, 0.2053], ["N", 0.1667, 0.6667, 0.218], ["N", 0.3333, 1.0, 0.218], ["N", 0.1667, 0.1667, 0.218], ["N", 0.3333, 0.5, 0.218], ["N", 0.5, 0.8333, 0.218], ["N", 0.5, 0.3333, 0.218], ["N", 0.6667, 0.6667, 0.218], ["N", 0.8333, 1.0, 0.218], ["N", 0.6667, 0.1667, 0.218], ["N", 0.8333, 0.5, 0.218], ["N", 0.0, 0.8333, 0.218], ["N", 1.0, 0.3333, 0.218], ["H", 0.3333, 1.0, 0.2381], ["H", 0.1667, 0.1667, 0.2381], ["H", 0.3333, 0.5, 0.2381], ["H", 0.5, 0.8333, 0.2381], ["H", 0.6667, 0.6667, 0.2381], ["H", 0.6667, 0.1667, 0.2381], ["H", 0.8333, 0.5, 0.2381], ["H", 0.0, 0.8333, 0.2381], ["H", 1.0, 0.3333, 0.2381], ["O", 0.9782, 0.2862, 0.8047], ["P", 0.0693, 0.8863, 0.6072], ["O", 0.5304, 0.0395, 0.5906], ["P", 0.9975, 0.8223, 0.8926], ["O", 0.6908, 0.2934, 0.686], ["O", 0.4343, 0.7496, 0.7682], ["O", 0.2076, 0.9792, 0.8082], ["O", 0.9063, 0.0713, 0.6901], ["O", 0.5486, 0.2141, 0.7565], ["O", 0.6487, 0.2905, 0.9657], ["O", 0.1671, 0.3106, 0.5906], ["O", 0.3276, 0.3531, 0.9245], ["O", 0.1721, 0.2416, 0.695], ["O", 0.8244, 0.3644, 0.9286], ["P", 0.8781, 0.1748, 0.8271], ["O", 0.5785, 0.8489, 0.7255], ["O", 0.9871, 0.7728, 0.7902], ["P", 0.2537, 0.2733, 0.6084], ["O", 0.1304, 0.7517, 0.8372], ["Mg", 0.7907, 0.467, 0.8985], ["O", 0.0073, 0.0192, 0.798], ["O", 0.6844, 0.0611, 0.6822], ["O", 0.2722, 0.7271, 0.8775], ["O", 0.6676, 0.4993, 0.9246], ["O", 0.3381, 0.9426, 0.8459], ["P", 0.057, 0.0994, 0.695], ["P", 0.2468, 0.8766, 0.8196], ["O", 0.3294, 0.2135, 0.5927], ["O", 0.0506, 0.5033, 0.5907], ["O", 0.6907, 0.6486, 0.6254], ["O", 0.7819, 0.2437, 0.7731], ["O", 0.536, 0.5316, 0.9639], ["P", 0.3441, 0.931, 0.7093], ["O", 0.8198, 0.2016, 0.9642], ["O", 0.791, 0.0695, 0.8034], ["O", 0.0314, 0.9986, 0.7184], ["O", 0.805, 0.9697, 0.9206], ["O", 0.172, 0.0978, 0.9343], ["O", 0.6934, 0.8816, 0.9659], ["P", 0.2258, 0.8114, 0.8641], ["O", 0.1783, 0.9674, 0.6289], ["O", 0.6583, 0.3035, 0.5883], ["O", 0.4851, 0.0732, 0.7023], ["O", 0.3035, 0.633, 0.9632], ["O", 0.0171, 0.9709, 0.5919], ["O", 0.1332, 0.8283, 0.5884], ["O", 0.5454, 0.865, 0.9276], ["P", 0.6455, 0.1566, 0.6985], ["Mg", 0.8755, 0.0439, 0.8832], ["O", 0.712, 0.1718, 0.7266], ["O", 0.1429, 0.6861, 0.6277], ["Mg", 0.7919, 0.345, 0.6529], ["O", 0.796, 0.9948, 0.6449], ["O", 0.0281, 0.7707, 0.7281], ["O", 0.3694, 0.9453, 0.9205], ["O", 0.1547, 0.1721, 0.6303], ["O", 0.8186, 0.6157, 0.588], ["O", 0.348, 0.1629, 0.6582], ["P", 0.7859, 0.2702, 0.871], ["O", 0.2849, 0.5853, 0.8042], ["P", 0.104, 0.9198, 0.7326], ["O", 0.9466, 0.7747, 0.6246], ["P", 0.8268, 0.0982, 0.6657], ["P", 0.5861, 0.6649, 0.6066], ["O", 0.3603, 0.3995, 0.6257], ["P", 0.5009, 0.8635, 0.7472], ["O", 0.3538, 0.2345, 0.9666], ["O", 0.1388, 0.9843, 0.7605], ["O", 0.9421, 0.1554, 0.7578], ["O", 0.7973, 0.6581, 0.9631], ["O", 0.027, 0.8467, 0.9246], ["O", 0.7871, 0.2324, 0.8386], ["P", 0.684, 0.8656, 0.9359], ["P", 0.3449, 0.5223, 0.6404], ["O", 0.0419, 0.522, 0.9642], ["P", 0.8848, 0.1831, 0.7811], ["P", 0.2624, 0.2587, 0.9464], ["P", 0.1695, 0.5641, 0.9472], ["O", 0.5223, 0.8149, 0.8159], ["O", 0.1593, 0.2896, 0.9631], ["P", 0.0883, 0.9517, 0.9476], ["O", 0.292, 0.8334, 0.6876], ["O", 0.3529, 0.5246, 0.6687], ["P", 0.647, 0.1644, 0.7557], ["O", 0.901, 0.2527, 0.6602], ["O", 0.1508, 0.8751, 0.8812], ["O", 0.5202, 0.5397, 0.5883], ["O", 0.3129, 0.8308, 0.7988], ["O", 0.9413, 0.1249, 0.8467], ["O", 0.6557, 0.7142, 0.9296], ["O", 0.4758, 0.6577, 0.6264], ["P", 0.396, 0.7289, 0.8005], ["O", 0.4712, 0.956, 0.966], ["O", 0.0786, 0.014, 0.6693], ["P", 0.6614, 0.1753, 0.601], ["P", 0.1744, 0.607, 0.6087], ["O", 0.9164, 0.4083, 0.8759], ["P", 0.2038, 0.0871, 0.6501], ["P", 0.0567, 0.9254, 0.7897], ["O", 0.6568, 0.802, 0.5918], ["P", 0.8184, 0.6259, 0.6179], ["O", 0.7944, 0.1751, 0.5901], ["O", 0.1636, 0.5519, 0.9189], ["O", 0.6638, 0.293, 0.8758], ["O", 0.978, 0.9582, 0.9648], ["O", 0.2139, 0.5061, 0.6257], ["O", 0.776, 0.1434, 0.8844], ["P", 0.4911, 0.9718, 0.9358], ["O", 0.2548, 0.0002, 0.7182], ["O", 0.5893, 0.006, 0.7638], ["O", 0.3724, 0.8825, 0.7369], ["O", 0.663, 0.1906, 0.63], ["P", 0.7366, 0.2523, 0.9471], ["O", 0.3049, 0.6858, 0.5902], ["O", 0.815, 0.5148, 0.6341], ["O", 0.9081, 0.6699, 0.8899], ["P", 0.6637, 0.5906, 0.9452], ["O", 0.1726, 0.9055, 0.9647], ["O", 0.9545, 0.921, 0.8829], ["O", 0.6245, 0.1203, 0.931]]}, "definitions": "The barrier for holes is the channel's valence edge less the insulator's, and that for electrons is the insulator's conduction edge less the channel's. By our own rule, the glass's valence edge passes over one filled level for every 20 anions, which in oxides usually puts it 0.2 to 0.7 eV under the highest, and with nitrogen can put it further. Its conduction edge passes over up to as many empty levels that are spread over fewer than ten atoms.", "notes_on_the_results": {"why_null": "Most of this design's stacks have no gap, so charge can cross their interfaces and pin the line-up. The mean barriers are left null, as are those of each stack with no gap."}, "run_times": ["r²SCAN and HSE06 on the channel's crystal (4 atoms): 11 s on 16 vCPUs (Intel Xeon).", "melt, quench and vibrations of the glass with PET-MAD, 6 runs (111 atoms): 1,354 to 2,381 s each on 4 vCPUs (AMD EPYC, Intel Xeon).", "r²SCAN relaxation of the glass in the DFT code, 6 runs (111 atoms): 363 to 863 s each on 16 vCPUs (AMD EPYC, Intel Xeon).", "levels of the glass in the DFT code, once with HSE06 and twice with dielectric-dependent PBE0, 6 runs (111 atoms): 276 to 502 s each on 16 vCPUs (AMD EPYC, Intel Xeon).", "melt and quench of the insulator on the channel with PET-MAD, 10 runs (288 atoms): 919 to 1,738 s each on 16 vCPUs (AMD EPYC, Intel Xeon).", "r²SCAN relaxation of the stack in the DFT code, 10 runs (378 atoms): 528 to 1,301 s each on 16 vCPUs (AMD EPYC, Intel Xeon)."]}